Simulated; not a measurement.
{"formula": "CuInGa5", "space_group": "P4/mmm", "property": "Bader charges", "method": {"name": "r²SCAN, with Bader's analysis of the density", "program": "our DFT code", "known_error": "In our tests on over 100 crystals, our DFT code's and VASP's mean charges of an element differed by 0.01 e in the median, and by about 0.3 e at most, in perchlorates, where our DFT code's match a calculation with all the electrons."}, "notes": ["Sites are numbered by element in the order of the structure's list, and are given only where an element's atoms differ by 0.05 e or more.", "A Bader charge is not an oxidation state: in a salt it's usually smaller, and in an alloy it also counts how the atoms share the space.", "Our own script averages the atoms' charges, and gives any maximum of the density on a bond between two like atoms of a non-metal or metalloid to those atoms.", "Electrons between the atoms, as in an electride, count as an atom's unless the density has a maximum there."], "values": {"mean_charges_e": {"Cu": -0.36, "In": 0.23, "Ga": 0.03}, "charges_of_unlike_sites_e": {"Ga1": -0.1, "Ga2": 0.06}, "mean_basin_volumes_Å3": {"Cu": 14.5, "In": 21.2, "Ga": 18.7}}, "structure": {"cell": {"a": 4.068, "c": 7.81}, "sites": [["Cu", "1a", 0, 0, 0], ["In", "1b", 0, 0, 0.5], ["Ga", "1d", 0.5, 0.5, 0.5], ["Ga", "4i", 0, 0.5, 0.1901]], "relaxed_in": "r²SCAN", "starting_structure": "a calculated one from the Alexandria database"}, "ground_state": {"method": "r²SCAN", "program": "our DFT code", "energy_above_hull_meV_per_atom": 141, "magnetic_order": "none"}, "run_times": {"this_property": ["Our DFT code, r²SCAN single point with Bader charges (7 atoms, 648 k-points): 13 s on 4 vCPUs (AMD EPYC)."]}}